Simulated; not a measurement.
{"formula": "Hf3NiSb7", "space_group": "Pnma", "property": "Mössbauer parameters", "of": {"nucleus": "121Sb"}, "method": {"name": "r²SCAN", "program": "dft", "known_error": "In our tests its isomer shifts missed 16 measured ones by 0.5 mm/s on average, and its quadrupole couplings missed 83 measured ones of various elements, three of them Sb's, by 10% in the median."}, "notes": ["The parameters are for atoms at rest. Velocities are for the γ ray of 37.13 keV. The coupling is eQVzz, for the ground level's tabulated quadrupole moment Q of −543 mb (Stone, IAEA, INDC(NDS)-0833, 2021). A site's number counts its element's sites in the structure's order.", "The isomer shift is against InSb, from the density at the nucleus by a straight line that is fitted to the measured shifts of 16 sites. In our tests that line put InSb itself at +0.47 mm/s, and not at zero. How well it ranks similar crystals hasn't been tested.", "Spin–orbit coupling is left out, which can move the gradients at and beside Hf and Sb. In our tests it moved some heavy elements' by next to nothing, and Bi's in Bi₂Se₃ by over half.", "Where the asymmetry is near 1, the signs and Vzz's axis say little."], "values": {"sites": {"Sb1": {"isomer_shift_mm_per_s": -1.47, "quadrupole_coupling_mm_per_s": 13.35, "Vzz_1e21_V_per_m2": -30.4, "asymmetry": 0.86, "Vzz_axis": "towards a neighbouring Ni"}, "Sb2": {"isomer_shift_mm_per_s": -0.14, "quadrupole_coupling_mm_per_s": 11.46, "Vzz_1e21_V_per_m2": -26.1, "asymmetry": 0.4, "Vzz_axis": "at 43° to its shortest bond (to Hf)"}, "Sb3": {"isomer_shift_mm_per_s": -0.41, "quadrupole_coupling_mm_per_s": 10.17, "Vzz_1e21_V_per_m2": -23.2, "asymmetry": 0.95, "Vzz_axis": "at 44° to its shortest bond (to Hf)"}, "Sb4": {"isomer_shift_mm_per_s": 0.45, "quadrupole_coupling_mm_per_s": -12.54, "Vzz_1e21_V_per_m2": 28.6, "asymmetry": 0.1, "Vzz_axis": "towards a neighbouring Ni"}, "Sb5": {"isomer_shift_mm_per_s": 0.5, "quadrupole_coupling_mm_per_s": -2.41, "Vzz_1e21_V_per_m2": 5.49, "asymmetry": 0.41, "Vzz_axis": "towards a neighbouring Hf"}, "Sb6": {"isomer_shift_mm_per_s": 0.43, "quadrupole_coupling_mm_per_s": -5.65, "Vzz_1e21_V_per_m2": 12.9, "asymmetry": 0.97, "Vzz_axis": "at 50° to its shortest bond (to Ni)"}, "Sb7": {"isomer_shift_mm_per_s": 0.1, "quadrupole_coupling_mm_per_s": -7.78, "Vzz_1e21_V_per_m2": 17.7, "asymmetry": 0.85, "Vzz_axis": "at 49° to its shortest bond (to Ni)"}}, "mean_isomer_shift_mm_per_s": -0.08}, "structure": {"cell": {"a": 17.421, "b": 3.942, "c": 14.437}, "sites": [["Hf", "4c", 0.1073, 0.25, 0.0894], ["Hf", "4c", 0.1294, 0.25, 0.5294], ["Hf", "4c", 0.1527, 0.25, 0.8094], ["Ni", "4c", 0.062, 0.25, 0.3114], ["Sb", "4c", 0.2103, 0.25, 0.3148], ["Sb", "4c", 0.2525, 0.25, 0.978], ["Sb", "4c", 0.2722, 0.25, 0.6456], ["Sb", "4c", 0.4081, 0.25, 0.1749], ["Sb", "4c", 0.4291, 0.25, 0.4397], ["Sb", "4c", 0.4623, 0.25, 0.9232], ["Sb", "4c", 0.4777, 0.25, 0.7029]], "relaxed_in": "r²SCAN", "starting_structure": "a calculated one from the Materials Project"}, "ground_state": {"method": "r²SCAN", "program": "dft", "energy_above_hull_meV_per_atom": 28, "magnetic_order": "none"}, "notes_on_the_results": {"notes": ["By Löwdin's projections, Sb1's valence shell holds 1.72 s and 3.35 p electrons, of which the p orbital along the axis of Vzz holds 1.33 electrons, and the two across it 1.01 each on average; Sb2's valence shell holds 1.60 s and 3.42 p electrons, of which the p orbital along the axis of Vzz holds 1.30 electrons, and the two across it 1.06 each on average; Sb4's valence shell holds 1.59 s and 3.46 p electrons, of which the p orbital along the axis of Vzz holds 1.02 electrons, and the two across it 1.22 each on average. These counts move charge from anions to cations, so they compare only between sites with like neighbours, and to about 0.03 electron. In our tests such counts followed large changes of a gradient, but not always those of about 10%. In a few test crystals an s electron was worth about −19 mm/s of shift, and a p electron +1."]}, "run_times": {"this_property": ["r²SCAN single point with electric field gradients, 2 runs (44 atoms): 2.4 min (72 k-points) and 2.8 min (126 k-points) on 16 vCPUs (AMD EPYC).", "r²SCAN single point (44 atoms, 108 k-points): 3.9 min on 16 vCPUs (AMD EPYC).", "Together these used 2.4 vCPU-hours."]}}